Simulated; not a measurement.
{"material": "amorphous Ge₂₆Si₇Te₆₇", "nominal_atomic_percent": {"Ge": 26.0, "Si": 7.0, "Te": 67.0}, "how_its_cells_were_made": "A learned potential (a NEP) cooled 6 melts of about 100 atoms (starting temperature 1200 K) at 0.7 K/ps, under 0.3 GPa, and another, PET-MAD, annealed them. VASP, in r²SCAN+rVV10 without spin, then relaxed each glass's atoms and volume at 0 K. The melts were cooled under a load, which was chosen to bring six trial glasses near their measured densities. So fast a quench leaves more disorder than a real glass has, and the composition may really crystallise or unmix.", "cells": 6, "density": {"method": "The volume that VASP's r²SCAN+rVV10 gave after the learned potential's quench.", "known_error": "It was about 4% under the measured density in 32 chalcogenide glasses and films.", "g_per_cm3": 5.15}, "thermal_conductivity": {"method": "Calculated by the harmonic theory of Allen and Feldman, in r²SCAN+rVV10 without spin, by our plane-wave PAW DFT code. That relaxed each cell's atoms again at its volume, to 0.003 eV/Å, and found its force constants by perturbation theory, at 300 eV and Γ. They were interpolated to 4×4×4 wavevectors, with the long-ranged forces of the Born charges. Those forces are left out in cells 3 and 6, where the filled and empty levels at that k-point, which may be a defect's, lie within 0.5 eV, and the levels there are smeared by 0.05 eV. A mode's diffusivity sums its couplings to the others by the heat flux, and we gave that sum's delta function a Gaussian's standard deviation of 0.29 to 0.3 meV, which is four spacings of the lower half of the modes. The modes have Bose–Einstein statistics, and the structure is frozen at every temperature. Anharmonicity, the long free paths of sound waves, any electrons' heat and a film's interfaces are left out.", "known_error": "It usually reads low, and it failed its check on changes. For about 35 chalcogenide glasses and films at room temperature, it gave a median of about 0.75 of the measured value, and 0.6 to 1.15 for eight in ten. Most bulk selenides read about 0.7, as did Ge₂Sb₂Te₅, the best-measured film, while one laboratory's films and two Te-rich glasses mostly read high. It followed the changes among bulk Ge–Ga–Se glasses, but among like tellurides it did worse than assuming none. Other temperatures are unchecked, and many such glasses soften or crystallise below 600 K.", "numerical_tests": "In tests on about ten chalcogenide cells, another k-point moved the value at 300 K by up to 4%, and the recommended 500 eV by about 1% at most. Leaving out the Born charges' forces lowered it by 2 to 6%. VASP's force constants, with our own sum, gave 7% more in one cell. Twice the atoms moved GeSe₂'s by −1 ± 3%.", "cautions": ["Some of these results are doubtful; see the notes after them."], "at_300_k_w_per_m_k": 0.129, "its_standard_error_over_the_cells": 0.003, "by_cell_at_300_k_w_per_m_k": {"1": 0.133, "2": 0.129, "3": 0.139, "4": 0.124, "5": 0.118, "6": 0.13}, "thermal_diffusivity_at_300_k_mm2_per_s": 0.111, "by_temperature_w_per_m_k": {"100 K": 0.122, "150 K": 0.126, "200 K": 0.128, "250 K": 0.129, "300 K": 0.129, "400 K": 0.129, "500 K": 0.13, "600 K": 0.13}, "notes_on_the_results": {"cautions": ["In cells 2, 5 and 6, some interpolated modes away from Γ are imaginary, and are left out."]}}, "minimum_thermal_conductivity": {"method": "Cahill and Pohl's formula, for comparison, with the speeds of sound from Voigt's averages of VASP's r²SCAN+rVV10 elastic constants. For those a learned potential proposed how the ions follow a strain.", "known_error": "It reads high. For about 35 chalcogenides, the value at 300 K was a median 1.3 times the measured one, and 1.1 to 2.1 for eight in ten. Such cells' Young's moduli average about 14% under the measured ones, so the speeds are probably a little low.", "longitudinal_and_transverse_speeds_km_per_s": [2.27, 1.23], "at_300_k_w_per_m_k": 0.25, "at_high_temperature_w_per_m_k": 0.25}, "thermodynamics": {"method": "Our harmonic sums over the same r²SCAN+rVV10 modes of our DFT code, at constant volume.", "known_error": "They weren't checked against measurements. They leave out anharmonicity, expansion, the glass transition and the configurational entropy.", "heat_capacity_j_per_g_k": {"100 K": 0.178, "150 K": 0.203, "200 K": 0.215, "250 K": 0.221, "300 K": 0.225, "400 K": 0.229, "500 K": 0.231, "600 K": 0.232}, "vibrational_entropy_at_300_k_j_per_k_and_mole_of_atoms": 45.7, "zero_point_energy_mev_per_atom": 22.7}, "vibrations": {"method": "Our sums over the same harmonic r²SCAN+rVV10 modes and Allen–Feldman diffusivities of our DFT code, with the cells pooled. A participation ratio is 1 where all atoms share a mode's energy equally.", "known_error": "They weren't checked against measurements. In four cells of various glasses, VASP's wavenumbers agreed within about 5 cm⁻¹ (root mean square). So small a cell describes the lowest band poorly, and overstates a localised mode's participation ratio.", "columns": ["per cent of the modes", "their mean diffusivity in mm²/s", "per cent of the conductivity at 300 K", "their mean participation ratio at Γ", "per cent of the infrared intensity at Γ, by the Born charges of cells 1, 2, 4 and 5"], "by_wavenumber_per_cm": {"0 to 50": [21.1, 0.275, 54.2, 0.42, 4.9], "50 to 100": [33.2, 0.129, 39.8, 0.41, 14.9], "100 to 150": [14.3, 0.026, 3.4, 0.14, 18.0], "150 to 200": [12.2, 0.012, 1.3, 0.08, 19.3], "200 to 250": [11.5, 0.012, 1.1, 0.06, 15.6], "250 to 300": [1.1, 0.001, 0.0, 0.03, 1.3], "300 to 350": [3.4, 0.004, 0.1, 0.03, 14.5], "350 to 400": [3.0, 0.003, 0.1, 0.02, 11.2], "400 to 450": [0.1, 0.0, 0.0, 0.02, 0.3], "450 to 500": [0.1, 0.0, 0.0, 0.02, 0.1]}}, "dielectric_response": {"method": "Perturbation theory in r²SCAN+rVV10 by our DFT code, on one shifted k-point, with the ions' part from the harmonic modes at Γ. One soft mode can dominate that part in a cell, so these are medians over cells 1, 2, 4 and 5.", "known_error": "These weren't checked against measurements, and defect levels in a quenched cell's gap can inflate them. In 99 chalcogenide cells the electronic constant was a median 6% above that of a method in VASP, and the static one 9%. In cells 1, 2, 4 and 5, the program warned that the k-points may be too few for this response.", "electronic_dielectric_constant": 13.7, "static_dielectric_constant": 23.1, "mean_born_charges_e": {"Ge": 1.98, "Si": 2.02, "Te": -0.98}}, "run_times": ["r²SCAN+rVV10 relaxation, perturbation theory with a field and Allen–Feldman sums in our DFT code, 4 runs (100 atoms): 2,596 to 3,165 s each on 16 vCPUs (AMD EPYC).", "r²SCAN+rVV10 relaxation, perturbation theory and Allen–Feldman sums in our DFT code, 2 runs (100 atoms): 2,583 to 2,737 s each on 16 vCPUs (AMD EPYC)."]}